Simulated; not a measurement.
{"formula": "K2TlCdBr6", "space_group": "P2_1/c", "property": "relaxed structure and formation energy", "method": {"name": "r²SCAN+rVV10", "program": "our DFT code", "known_error": "On compounds with a large volume per atom in our tests, it missed measured formation enthalpies by 0.06 eV per atom and volumes by 1.7% on average. Its competing phases and elements may have used any of our builds. Put on one zero, their energies agreed within 0.13 meV per atom in nine of ten, but about one magnetic run in fifty ended in another state."}, "notes": ["A learned potential took the relaxation's first steps, and DFT finished it. No distortion of lower symmetry was looked for, except any that an order of spins or orbitals brings, so the crystal may be unstable against one.", "The values with spin–orbit coupling rest on a further run, with no atom moved. All the others leave it out. In our tests on six compounds, our DFT code and VASP differed by 0.01 eV per atom on average in the coupling's effect on the formation energy.", "The hull is built from a list of measured and predicted phases of these elements, in the same method. Most of those were relaxed by a learned potential and then loosely by DFT, which in a few left the potential's cell as it was.", "Without spin–orbit coupling, which lowers free atoms of Tl, Pb, Bi and Po, the cohesive energy is too high.", "The states at the Fermi level are averaged over about 0.1 eV.", "A label such as Br1 counts that element's sites, in the structure's order.", "The formation energy is relative to bcc K, hcp Tl, hcp Cd and solid Br₂.", "Our list of phases has no other structure of this formula, so none was compared."], "caution": "Some of these results are doubtful; see the notes after them.", "values": {"formation_energy_eV_per_atom": -1.29, "energy_above_hull_meV_per_atom": 49, "cohesive_energy_eV_per_atom": 2.73, "band_gap_eV": 0.0, "states_at_fermi_level_per_eV_per_atom": 0.38, "unenhanced_sommerfeld_coefficient_mJ_per_K2_per_mol_of_atoms": 0.89, "density_g_per_cm3": 4.53, "volume_Å3_per_atom": 32.06, "magnetic_order": "none", "formation_energy_with_spin_orbit_eV_per_atom": -1.276, "band_gap_with_spin_orbit_eV": 0.0, "states_at_fermi_level_with_spin_orbit_per_eV_per_atom": 0.38, "dimensions_of_bonding": 3, "is_polar": false, "nearest_neighbours_Å": {"Cd–Br": 2.74, "Tl–Br": 2.92, "K–Br": 3.27}, "neighbours": {"K": "8 Br at 3.27 to 3.75 Å [1 more Br at 4.35 Å]", "Tl": "6 Br (2 at 2.92, 2 at 2.94 and 2 at 2.97 Å) [TlBr₆ octahedron]", "Cd": "6 Br (2 at 2.74, 2 at 2.76 and 2 at 2.79 Å) [CdBr₆ octahedron]", "Br1": "1 Cd at 2.74 Å, 1 Tl at 2.92 Å and 2 K at 3.27 and 3.28 Å", "Br2": "1 Cd at 2.76 Å, 1 Tl at 2.97 Å and 3 K (1 at 3.29, 1 at 3.45 and 1 at 3.75 Å)", "Br3": "1 Cd at 2.79 Å, 1 Tl at 2.94 Å (Cd–Br–Tl 144°) and 3 K (1 at 3.32, 1 at 3.46 and 1 at 3.73 Å)"}, "lowest_mixture_of_other_formulas": [{"formula": "KCdBr3", "space_group": "Pnma", "share_of_atoms": 0.389, "formation_energy_eV_per_atom": -1.446, "structure_is_by_analogy": true}, {"formula": "K4CdBr6", "space_group": "R-3c", "share_of_atoms": 0.244, "formation_energy_eV_per_atom": -1.738, "structure_is_by_analogy": true}, {"formula": "KTlBr4", "space_group": "Pnna", "share_of_atoms": 0.2, "formation_energy_eV_per_atom": -1.072, "structure_is_from": "the Materials Project"}, {"formula": "Tl2Br3", "space_group": "C2/c", "share_of_atoms": 0.167, "formation_energy_eV_per_atom": -0.826, "structure_is_from": "the Materials Project"}], "energy_above_that_mixture_meV_per_atom": 49}, "structure": {"cell": {"a": 7.401, "b": 7.998, "c": 13.132, "beta": 124.43}, "sites": [["K", "4e", 0.2866, 0.0914, 0.7517], ["Tl", "2a", 0, 0, 0], ["Cd", "2d", 0.5, 0, 0.5], ["Br", "4e", 0.1489, 0.0221, 0.2587], ["Br", "4e", 0.2432, 0.6818, 0.0512], ["Br", "4e", 0.3773, 0.2007, 0.0536]], "relaxed_in": "r²SCAN+rVV10", "before_relaxation": {"source": "a calculated one from the Alexandria database", "space_group": "P2_1/c", "cell": {"a": 7.706, "b": 8.093, "c": 13.501, "beta": 124.79}, "sites": [["K", "4e", 0.2782, 0.0784, 0.7512], ["Tl", "2a", 0, 0, 0], ["Cd", "2d", 0.5, 0, 0.5], ["Br", "4e", 0.1534, 0.0258, 0.2595], ["Br", "4e", 0.2559, 0.6891, 0.0513], ["Br", "4e", 0.3669, 0.2082, 0.0545]]}}, "notes_on_the_results": {"notes": ["Through its 6 Br, Tl shares corners with 6 Cd. Through its 6 Br, Cd shares corners with 6 Tl. That count leaves out K.", "No lower state came from starting with parallel or opposed spins. The first, coarse run had moments, which died in the relaxation.", "In our runs, under 1% of the halogen-rich crystals that began from a measured structure were metals without moments. So the real crystal may distort, split its valences or take moments, and have a gap, though HSE06 seldom opened one in such a metal's own structure."]}, "run_times": {"relaxation_and_ground_state": ["The learned potential PET-MAD, first guess at the structure, which DFT may not use (20 atoms): 11 s on 4 vCPUs (AMD EPYC).", "Our DFT code, r²SCAN+rVV10 single point, 12 runs: from 6 s (20 atoms, 36 k-points, spin-polarised, light settings) to 62 s (40 atoms, 16 k-points, spin-polarised, light settings) on 16 vCPUs, summing to 3.8 min.", "Our DFT code, r²SCAN+rVV10 relaxation, 2 runs (20 atoms, 75 k-points, spin-polarised, 5 steps): 28 to 64 s each on 16 vCPUs (Intel Xeon).", "Our DFT code, r²SCAN+rVV10 single point with band energies (20 atoms, 72 k-points, bands at 136 k-points): 13 s on 16 vCPUs (AMD EPYC).", "Our DFT code, r²SCAN+rVV10 single point with density of states (20 atoms, 36 k-points, 288-point k-mesh for the density of states): 26 s on 16 vCPUs (Intel Xeon).", "Our DFT code, r²SCAN+rVV10+SOC single point with density of states (20 atoms, 36 k-points, 288-point k-mesh for the density of states): 40 s on 16 vCPUs (AMD EPYC).", "Together these used 1.8 vCPU-hours."]}}